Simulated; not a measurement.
{"formula": "C8H18Cl6N10P6", "space_group": "P-1", "property": "effective masses", "method": {"name": "r²SCAN+rVV10 without spin–orbit coupling or phonons, as the bare bands' conductivity masses, averaged over each edge's carriers at 300 K", "program": "The DFT code and BoltzTraP2 26.3.1"}, "notes": ["A carrier's mass is the harmonic mean over directions.", "The distance to the next band is the least at one k-point, among the states within 0.1 eV of the edge.", "A density-of-states mass gives the effective density of states at 300 K, and can lie under the conductivity mass where a band isn't parabolic.", "Coordinates of k are in the reciprocal axes of the conventional cell.", "The remaining notes are on the crystal's structure and ground state.", "In a crystal of molecules, the gap in r²SCAN+rVV10 was typically 35 to 45% narrower than by G₀W₀ in our tests."], "caution": "Some of these results are doubtful; see the notes after them.", "values": {"electron_mass_mₑ": 2.8, "electron_masses_by_direction_mₑ": {"at 13° from [110]": 1.3, "at 13° from the normal to the ab plane": 3.9, "at 3° from [1−10]": 19}, "electron_density_of_states_mass_mₑ": 4.5, "effective_density_of_conduction_states_at_300_K_per_cm3": 2.4e+20, "conduction_bottom_at": "near k = (−0.25, 0.25, 0.44)", "distance_to_the_next_conduction_band_eV": 0.04, "hole_mass_mₑ": 14, "hole_masses_by_direction_mₑ": {"at 15° from [110]": 8.2, "at 6° from [1−10]": 20, "at 16° from the normal to the ab plane": 28}, "hole_density_of_states_mass_mₑ": 10, "effective_density_of_valence_states_at_300_K_per_cm3": 8.4e+20, "valence_top_at": "near k = (0.35, 0.08, −0.33)", "distance_to_the_next_valence_band_eV": 0.0}, "structure": {"cell": {"a": 8.517, "b": 8.727, "c": 9.393, "alpha": 114.57, "beta": 94.56, "gamma": 114.29}, "sites": [["C", "2i", 0.0864, 0.0405, 0.3396], ["C", "2i", 0.1532, 0.0666, 0.1996], ["C", "2i", 0.2107, 0.3805, 0.5606], ["C", "2i", 0.3592, 0.1804, 0.254], ["H", "2i", 0.045, 0.967, 0.6636], ["H", "2i", 0.0712, 0.9055, 0.3296], ["H", "2i", 0.0713, 0.3484, 0.5538], ["H", "2i", 0.1018, 0.1456, 0.1639], ["H", "2i", 0.1029, 0.9247, 0.0919], ["H", "2i", 0.2569, 0.4508, 0.4871], ["H", "2i", 0.2944, 0.4796, 0.688], ["H", "2i", 0.4111, 0.1573, 0.149], ["H", "2i", 0.4068, 0.3349, 0.3237], ["P", "2i", 0.3218, 0.5972, 0.1694], ["P", "2i", 0.3959, 0.183, 0.5415], ["P", "2i", 0.4697, 0.0142, 0.7134], ["N", "2i", 0.214, 0.1988, 0.5019], ["N", "2i", 0.3504, 0.0011, 0.5674], ["N", "2i", 0.3802, 0.7761, 0.1407], ["N", "2i", 0.442, 0.1287, 0.36], ["N", "2i", 0.4477, 0.6122, 0.3123], ["Cl", "2i", 0.0688, 0.5087, 0.1934], ["Cl", "2i", 0.2713, 0.3635, 0.9576], ["Cl", "2i", 0.3, 0.8877, 0.82]], "relaxed_in": "r²SCAN+rVV10", "starting_structure": "a measured one from the Crystallography Open Database"}, "ground_state": {"method": "r²SCAN+rVV10", "program": "dft", "energy_above_hull_meV_per_atom": 158, "magnetic_order": "none"}, "notes_on_the_results": {"notes": ["HSE06 puts the conduction bottom at zone-boundary point k = (0, 0, 0.5), so the electrons' masses may differ from these."], "on_the_method": {"known_error": "We have no test on crystals of molecules or on bands as narrow as its holes', whose masses depend strongly on the functional, and whose real carriers often hop as small polarons."}}, "run_times": {"this_property": ["r²SCAN+rVV10 single point with band energies, 6 runs (48 atoms, 3×3×3 k-mesh): from 12 s (bands at 2 k-points) to 97 s (bands at 320 k-points) on 16 vCPUs, summing to 5.4 min.", "BoltzTraP2, band interpolation and Boltzmann transport (48 atoms, 6 bands, 593 irreducible k-points): 6 s on 4 vCPUs (AMD EPYC).", "Together these used 86 vCPU-minutes."]}}